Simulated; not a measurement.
{"formula": "Na2DyIO6", "space_group": "P2_1/c", "property": "refractive index and optical absorption", "method": {"name": "r²SCAN by independent particles, moved to HSE06's gap, without excitons, local fields, phonons or spin–orbit coupling", "program": "our DFT code", "known_error": "We have no test with 4f electrons held in the core, and in our tests on 54 other crystals with direct gaps over 1.2 eV, it missed the refractive index measured below the gap by 3% on average."}, "notes": ["If p, d or f levels of I form a band edge, spin–orbit coupling mixes them, which can brighten a weak or forbidden transition, though not one that parity forbids. The 4f electrons of Dy are held in the core, so every transition from or to them is missing, and the real crystal can absorb light below these onsets.", "The remaining notes are on the crystal's structure and ground state.", "Dy is calculated as trivalent, with its 4f electrons held in the core, so their moment and levels are left out. Its PAW file is pslibrary's, regenerated with an added f projector that was set by agreement with VASP.", "The gap in r²SCAN is usually too narrow, but the 4f levels that are left out, above all Pr's and Tb's, can really lie inside a wide gap, and make the real one narrower still.", "The ground state's values with spin–orbit coupling are our DFT code's without it, plus the changes that VASP finds in r²SCAN, since our DFT code can't add it with our PAW files that hold 4f electrons in the core."], "structure": {"cell": {"a": 5.57, "b": 5.678, "c": 9.699, "beta": 124.89}, "sites": [["Na", "4e", 0.258, 0.0378, 0.7493], ["Dy", "2a", 0, 0, 0], ["I", "2d", 0.5, 0, 0.5], ["O", "4e", 0.1846, 0.0282, 0.2735], ["O", "4e", 0.2717, 0.6853, 0.0434], ["O", "4e", 0.3704, 0.2284, 0.0494]], "relaxed_in": "r²SCAN", "starting_structure": "a calculated one from the Alexandria database"}, "values": {"refractive_index_at_long_wavelengths": 1.79, "electronic_permittivity": 3.22, "refractive_index_at_589_nm": 1.82, "birefringence_at_long_wavelengths": 0.002, "birefringence_at_589_nm": 0.003, "abbe_number": 44, "onset_of_direct_absorption_at_1_per_μm_eV": 5.0, "onset_above_band_gap_eV": 0.35, "onset_of_direct_absorption_at_10_per_μm_eV": 5.72, "direct_absorption_at_589_nm_per_μm": 0, "efficiency_of_an_ideal_solar_cell_0.5_μm_thick_by_direct_absorption_percent": 0.0}, "ground_state": {"method": "r²SCAN", "program": "our DFT code", "energy_above_hull_meV_per_atom": 0, "magnetic_order_without_4f_moments": "none"}, "notes_on_the_results": {"notes": ["Every transition is moved up by 1.17 eV, which makes the least direct gap 4.66 eV, as in HSE06. That is also its band gap, to within 0.02 eV.", "The transition across r²SCAN's least direct gap, at Γ, is forbidden or nearly so: its Kane energy 2|p|²/m is under 0.01 eV. The first transition at that point whose mean Kane energy is 1 eV or more lies 1.08 eV higher.", "Direct absorption that is under 1 per μm, but can still matter in a thick piece, begins at the least direct gap of 4.66 eV.", "The polarisations' onsets lie close together: their spread, from where one reaches 1 per μm to where all do, is 0.07 eV.", "Up to 12 eV, the mean ε₂, smoothed by 0.1 eV, has peaks of 2.1 at 6.4 eV, 0.83 at 7.4 eV, 2.4 at 8.4 eV and 5.2 at 10.5 eV.", "The onsets share the error of HSE06's gap. In our tests on crystals other than halides to which it gave 4 to 6 eV, HSE06 missed 14 measured band gaps by 0.4 eV on average, nearly always too narrow, and 28 edges of absorption by as much, either way."]}, "run_times": {"this_property": ["Our DFT code, HSE06 single point with band energies (20 atoms, 24 k-points, bands at 4 k-points): 52 s on 16 vCPUs (AMD EPYC).", "Our DFT code, r²SCAN single point with independent-particle optics (20 atoms, 72 k-points, 36-point k-mesh for the optics, 149 bands, k·p interpolation between the k-points): 39 s on 4 vCPUs (AMD EPYC).", "Our DFT code, r²SCAN single point with independent-particle optics (20 atoms, 72 k-points, 1 k-point for the optics, 41 empty bands): 15 s on 4 vCPUs (AMD EPYC).", "Together these used 17 vCPU-minutes."]}}